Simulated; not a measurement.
{"formula": "Ba2BiTaO6", "space_group": "Fm-3m", "property": "quasiparticle band gap", "method": {"name": "G₀W₀ from r²SCAN, without phonons or spin–orbit coupling, but for the values that name the coupling", "program": "dft", "known_error": "In our tests on 47 oxides of early transition metals, G₀W₀ from r²SCAN was nearly always too wide: by 0.3 eV on average against ten band gaps, and by 1.2 against 37 edges of absorption. With Ti, V or Cr that is probably partly because our basis is incomplete."}, "notes": ["For the gap with spin–orbit coupling, each band edge is moved as the coupling moves it in r²SCAN.", "Excitons absorb light below this gap: by some tens of meV in a covalent semiconductor, by up to several tenths of an eV in an oxide, and by 1 to 4 eV where molecular ions or separate groups, such as NO₂⁻ or VO₄³⁻, hold them.", "The DFT code gives the quasiparticle levels, and our own scripts extrapolate them in plane waves and k-points and interpolate them onto a denser mesh of k-points.", "The remaining notes are on the crystal's structure and ground state.", "A real form can lie above another if it is made at high pressure or temperature. DFT can also misrank two forms, as r²SCAN puts rutile above anatase, and hcp Co above bcc."], "caution": "The crystal's structure or ground state is in some doubt; see the notes after the results.", "structure": {"cell": {"a": 8.605}, "sites": [["Ba", "8c", 0.25, 0.25, 0.25], ["Bi", "4a", 0, 0, 0], ["Ta", "4b", 0.5, 0.5, 0.5], ["O", "24e", 0.2692, 0, 0]], "relaxed_in": "r²SCAN", "starting_structure": "a calculated one from the Materials Project"}, "values": {"band_gap_eV": 4.1, "gap_type": "direct", "valence_top_at": "L", "conduction_bottom_at": "L", "least_direct_gap_eV": 4.1, "numerical_error_eV": 0.14, "quasiparticle_weight_at_valence_top": 0.78, "quasiparticle_weight_at_conduction_bottom": 0.81, "gap_between_the_same_states_in_r²SCAN_eV": 3.0, "gap_between_the_same_states_with_bare_exchange_eV": 10.8, "band_gap_with_spin_orbit_eV": 3.42, "least_direct_gap_with_spin_orbit_eV": 3.42}, "measured": ["Measured on Ba2TaBiO6 (R-3): band gap 3.2 eV (film, 40 nm, optical absorption)."], "ground_state": {"method": "r²SCAN", "program": "dft", "energy_above_hull_meV_per_atom": 25, "band_gap_eV": 3.0, "band_gap_with_spin_orbit_eV": 2.31, "magnetic_order": "none"}, "notes_on_the_results": {"notes": ["On 125 k-points, with the screening and the empty bands cut off at 100 eV, G₀W₀'s gap is an unconverged 3.71 eV. Extrapolating the mesh, from 64 and 125 points, changes that by 0.00 eV. Extrapolating the basis, by runs with harder PAW files and cutoffs of up to 260 eV on a coarser mesh, and by a remainder that is fitted to higher cutoffs in small cells, changes it by +0.39 eV. The numerical error is about ±0.14 eV, mostly from carrying the basis's effect from the coarser mesh to the edge states.", "The remaining notes are on the crystal's structure and ground state.", "Another structure of this formula, one from the Materials Project in space group C2/m, lies 15 meV per atom below the crystal."]}, "run_times": {"this_property": ["G₀W₀@r²SCAN quasiparticle energies with their ground state, 6 runs (10 atoms): from 8 s (4 k-points, 404 bands, 100 eV screening cutoff) to 51 s (4 k-points, 1,570 bands, 260 eV screening cutoff) on 4 vCPUs (AMD EPYC), summing to 2.1 min.", "G₀W₀@r²SCAN quasiparticle energies with their ground state (10 atoms, 5×5×5 k-mesh, 404 bands, 100 eV screening cutoff): 16 s on 16 vCPUs (AMD EPYC).", "r²SCAN single point with band energies (10 atoms, 4×4×4 k-mesh, bands at 13 k-points): 4 s on 4 vCPUs (AMD EPYC).", "r²SCAN+SOC single point with band energies (10 atoms, 4×4×4 k-mesh, with a search for the band edges over many further k-points): 6 s on 16 vCPUs (AMD EPYC).", "Together these used 15 vCPU-minutes."]}}